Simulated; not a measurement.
{"formula": "Co2FeSnO6", "space_group": "R3", "property": "effective masses", "method": {"name": "r²SCAN+U without spin–orbit coupling or phonons, as the bare bands' conductivity masses, averaged over each edge's carriers at 300 K", "program": "The DFT code and BoltzTraP2 26.3.1"}, "notes": ["A carrier's mass is the harmonic mean over directions.", "The distance to the next band is the least at one k-point, among the states within 0.1 eV of the edge.", "A density-of-states mass is that of one band with both spins which would hold as many carriers.", "The moments are held in their order, which a real crystal may have lost at 300 K. Another order, even of nearly the same energy, can halve or double a heavy mass.", "These masses can depend strongly on the U, and with the same U two codes differed by a quarter in one of our tests. Real carriers in such a crystal may hop as small polarons, which are left out.", "Coordinates of k are in the reciprocal axes of the conventional cell.", "The remaining notes are on the crystal's structure and ground state.", "In our tests on oxides, the gap in r²SCAN with a U missed measured ones by 0.5 eV on average, and was about as often too wide as too narrow.", "r²SCAN+U can choose the wrong magnetic order, or give one to a crystal that really has none."], "caution": "Some of these results are doubtful; see the notes after them.", "structure": {"cell": {"a": 5.094, "c": 13.772}, "sites": [["Co", "3a", 0, 0, 0], ["Co", "3a", 0, 0, 0.4843], ["Fe", "3a", 0, 0, 0.6951], ["Sn", "3a", 0, 0, 0.2019], ["O", "9b", 0.0125, 0.3677, 0.2622], ["O", "9b", 0.0435, 0.6731, 0.7565]], "relaxed_in": "r²SCAN+U (U = 2.3 eV on Co and 2.5 eV on Fe)", "starting_structure": "a calculated one from the Alexandria database"}, "values": {"electron_mass_mₑ": 7.3, "electron_masses_by_direction_mₑ": {"in the ab plane": 5.7, "along c": 16}, "electron_density_of_states_mass_mₑ": 12, "effective_density_of_conduction_states_at_300_K_per_cm3": 1.1e+21, "conduction_bottom_at": "zone-boundary point k = (0, 0.5, 1)", "distance_to_the_next_conduction_band_of_its_spin_eV": 0.08, "distance_to_the_conduction_bottom_of_the_other_spin_eV": 0.44, "hole_mass_mₑ": 3.1, "hole_masses_by_direction_mₑ": {"in the ab plane": 2.9, "along c": 3.5}, "hole_density_of_states_mass_mₑ": 5.6, "effective_density_of_valence_states_at_300_K_per_cm3": 3.3e+20, "valence_top_at": "near k = (0.39, −0.02, 1.4)", "distance_to_the_next_valence_band_of_its_spin_eV": 0.12, "distance_to_the_valence_top_of_the_other_spin_eV": 0.1}, "ground_state": {"method": "r²SCAN+U", "program": "dft", "energy_above_hull_meV_per_atom": 84, "magnetic_order": "ferrimagnetic"}, "notes_on_the_results": {"on_the_method": {"known_error": "We have no test on magnets or on bands as narrow as its electrons' and holes', whose masses depend strongly on the functional and the U, and whose real carriers often hop as small polarons."}}, "run_times": {"this_property": ["r²SCAN+U single point with band energies, 5 runs (10 atoms, 432 k-points, spin-polarised): from 11 s (bands at 1 k-point) to 34 s (bands at 320 k-points) on 16 vCPUs (AMD EPYC), summing to 2.0 min.", "BoltzTraP2, band interpolation and Boltzmann transport (10 atoms, 10 bands, 341 irreducible k-points): 12 s on 4 vCPUs (AMD EPYC).", "Together these used 33 vCPU-minutes."]}}